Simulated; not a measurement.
{"formula": "CrSbS2", "space_group": "R-3m", "property": "plasma frequency and Fermi velocity", "method": {"name": "r²SCAN", "program": "The DFT code and BoltzTraP2 26.3.1", "known_error": "In our tests on 28 metals, its plasma frequencies missed the measured ones by 13% in the median and were mostly too high, most of all in the magnets Fe and FeSn, at 1.7 and 2.6 times the measured."}, "notes": ["BoltzTraP2 interpolated the bands from 160 irreducible k-points. The sums over the Fermi surface are at 300 K, without spin–orbit coupling. The plasma frequency is Drude's, unscreened. All electrons are taken to have one mean free path λ, which isn't calculated. Correlations that make electrons heavier are left out.", "These are the figures of the magnetic order that is given, and can change much with that order.", "The remaining notes are on the crystal's structure and ground state.", "Without a U, r²SCAN can turn an insulating sulfide or selenide with moments into a metal, as r²SCAN did GaV₄S₈ in our tests, though most such metals had no gap in HSE06 either.", "r²SCAN can give a metal moments that are too large, or that the real one lacks, and can choose the wrong order."], "values": {"plasma_frequency_eV": 4.92, "rms_fermi_velocity_1e5_m_per_s": 11.4, "resistivity_times_mean_free_path_1e-16_ohm_m2": 23.3, "lowest_plasma_frequency_eV": 1.11, "highest_plasma_frequency_eV": 5.98, "resistivity_times_mean_free_path_along_best_axis_1e-16_ohm_m2": 15.8, "resistivity_times_mean_free_path_along_worst_axis_1e-16_ohm_m2": 422}, "structure": {"cell": {"a": 3.477, "c": 24.065}, "sites": [["Cr", "3a", 0, 0, 0], ["Sb", "3b", 0, 0, 0.5], ["S", "6c", 0, 0, 0.3871]], "relaxed_in": "r²SCAN", "starting_structure": "a calculated one from the Alexandria database"}, "ground_state": {"method": "r²SCAN", "program": "dft", "energy_above_hull_meV_per_atom": 45, "magnetic_order": "antiferromagnetic"}, "notes_on_the_results": {"notes": ["The plasma frequency is 5.98 eV in the ab plane and 1.11 along c, with a root mean square of 4.92. On their own k-mesh, these sums have 0.15 states per eV and atom at the Fermi level.", "The resistivity times λ is 15.8 × 10⁻¹⁶ Ω m² in the ab plane and 422 along c, with a harmonic mean of 23.3."]}, "run_times": {"this_property": ["r²SCAN single point with band energies, 3 runs (8 atoms, 1,600 k-points, spin-polarised): from 16 s (bands at 52 k-points) to 29 s (bands at 320 k-points) on 16 vCPUs (AMD EPYC), summing to 66 s.", "BoltzTraP2, band interpolation and Boltzmann transport, 2 runs (8 atoms, 8 bands): 10 s (52 irreducible k-points) and 10 s (160 irreducible k-points) on 4 vCPUs (Intel Xeon).", "Together these used 19 vCPU-minutes."]}}